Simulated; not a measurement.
{"material": "amorphous SiO₂/largely crystalline HfO₂ with an oxide layer of 50% Po and 50% Ti", "family": "dipole layers between amorphous silica and largely crystalline hafnia", "design": {"dopant": "Po", "codopant": "Ti", "share": 50}, "added_cations_1e14_per_cm2": {"Po": 3.63, "Ti": 3.63}, "method": "Learned potentials made this structure. NEP89 quenched the two films, and PET-MAD relaxed them, and then, with every mass set to 25 u, melted the middle of the stack at 5000 K, held it at 3200 K for 4.5 ps, cooled it to 1400 K in 9 ps and then to 100 K, and relaxed it. r²SCAN at 500 eV (PAW, Γ point, dipole correction) then relaxed it for up to 12 steps, towards 0.12 eV/Å. Atoms tagged 0 stayed where the potentials put them, and those tagged 2 moved as one body. The undoped stacks' and crystalline oxides' values were calculated beforehand in the DFT code, with the same PAW files. A threshold shift is the vacuum step of a blank, which is the same stack with a layer of HfO₂, less this stack's.", "check_against_measurements": "This method missed its check: for six elements, differences between mean shifts were 0.32 V off, where 0.25 was allowed and predicting no change gives 0.44. That supports a large change's direction, and not its size. The other quantities are unchecked. No measured shift was compared for Po. Measured with Ti alone, in other stacks: about +0.25 V for 1 nm of its oxide (Maeng et al., Applied Physics Letters 96, 082905, 2010).", "limits": "There is no silicon channel, gate metal or fixed charge, and the layer was put at the interface by hand. The potentials have no explicit long-range electrostatics. PET-MAD's energies favour large dipoles more than r²SCAN's do, so it probably exaggerates differences between layers. The slab's free faces can set its gap. The melt's height is fixed by an assumed volume for each oxide, which the added thickness mostly repeats.", "note": "This is one small glass. Its step scatters from glass to glass by 0.6 to 1.2 V, depending on the layer, so only the mean of many is a prediction. A state's shares are as the DFT code divides it among the atoms, and another division would give other shares.", "zero_of_the_shifts": "The blank only adds HfO₂ to HfO₂, which should shift nothing, yet its vacuum step lies 0.26 ± 0.05 V from that of the stack with no layer, for an unknown cause. So the zero of these shifts is unsure by about that much, and those from the blank were mostly more negative than the measured ones.", "threshold_shift_of_all_cells_V": {"mean": -0.823, "standard_error": 0.069, "cells": 125, "mean_from_the_stack_with_no_layer": -0.55}, "r2SCAN": {"vacuum_step_hafnia_less_silica_eV": -1.621, "slab_gap_eV": 2.956, "highest_filled_state_shares": {"Si": 0.03, "O": 0.94, "Hf": 0.01, "Po": 0.01, "Ti": 0.02}, "lowest_empty_state_shares": {"Si": 0.0, "O": 0.24, "Hf": 0.07, "Po": 0.01, "Ti": 0.69}, "threshold_shift_V": -0.245, "largest_force_left_eV_per_angstrom": 0.103, "dopants": {"Po": {"effective_coordination_number": 4.58, "oxygen_bond_angstrom": 2.139, "share_of_its_oxygens_on_Si": 0.41, "share_of_its_oxygens_on_Hf": 0.47}, "Ti": {"effective_coordination_number": 4.75, "oxygen_bond_angstrom": 1.905, "share_of_its_oxygens_on_Si": 0.32, "share_of_its_oxygens_on_Hf": 0.63}}, "Si_O_Si_bridges": 40, "oxygens_on_one_Si": 16, "O_O_bonds": 0}, "structure_from_the_learned_potentials": {"cell_angstrom": [10.5, 10.5, 29.0], "elements": "Si O O O O Si O Si O O O O O O O O Si O O O O Si Si O Si Si Si Si O O O O O O O O O Si O O O Si Si O O O Si O Si Si Si Si O O Si O O O O O O O Si Si O O Si Si O Si O O O O O O O Hf O O O O O O Hf Hf Hf Hf Hf Hf Hf O O Hf Hf Hf Hf Hf Hf Hf Hf Hf Hf O O O O O Hf O O O Hf O O Hf O O O O O O O O O O O O O Hf O O Hf O O O O O Hf O O O O O O Po Po Ti Ti Po O O O O O Ti O Po O O O Ti O O O O O O", "tags": "000001100110010111111111100010001000000110111110011101001001010011111110221112121112121112222121111112212212211121221112221222122211222211122112111111111111111111111111", "positions_angstrom": [[9.438, 1.567, 7.233], [3.667, 6.087, 7.393], [10.252, 8.343, 5.613], [7.912, 2.169, 7.386], [0.241, 3.894, 8.514], [1.484, 7.571, 11.524], [8.91, 7.25, 12.974], [0.986, 3.529, 7.141], [6.335, 0.138, 7.148], [9.538, 0.374, 10.968], [7.888, 9.552, 12.783], [3.45, 8.221, 8.916], [4.907, 9.695, 5.256], [1.297, 1.858, 10.682], [9.073, 8.654, 8.112], [2.277, 3.17, 16.831], [9.45, 4.525, 14.711], [6.64, 0.507, 11.115], [0.134, 4.846, 10.827], [9.338, 6.073, 15.193], [3.361, 9.675, 14.346], [0.861, 4.768, 12.25], [8.81, 7.472, 14.594], [0.389, 7.846, 10.321], [9.781, 4.737, 9.47], [6.342, 1.71, 7.503], [2.511, 9.424, 8.326], [1.383, 8.343, 5.816], [2.356, 1.1, 12.906], [2.467, 2.821, 7.263], [5.47, 8.047, 7.196], [5.261, 2.635, 6.687], [7.227, 7.779, 14.88], [9.355, 0.16, 6.453], [1.267, 4.969, 6.467], [10.402, 2.577, 6.377], [9.43, 6.233, 8.853], [3.481, 10.419, 5.668], [10.253, 1.352, 8.627], [1.559, 10.177, 9.445], [1.151, 6.354, 12.6], [2.72, 5.62, 6.146], [2.523, 2.177, 11.694], [8.446, 3.853, 9.555], [5.775, 1.876, 9.034], [6.3, 7.576, 11.983], [1.272, 4.467, 16.515], [7.583, 8.795, 5.868], [6.082, 9.27, 6.332], [5.663, 1.748, 10.662], [7.864, 7.19, 11.727], [9.522, 7.742, 9.406], [2.229, 6.995, 5.382], [1.715, 8.984, 12.34], [9.071, 9.065, 6.524], [2.196, 9.582, 5.097], [8.14, 1.566, 13.072], [1.453, 8.596, 7.422], [3.56, 4.339, 5.48], [8.343, 8.054, 10.459], [3.37, 10.364, 7.308], [8.0, 3.883, 14.677], [4.518, 7.212, 8.205], [3.714, 2.834, 6.166], [7.562, 8.69, 18.311], [4.941, 5.044, 11.521], [2.037, 10.117, 13.464], [8.126, 0.436, 11.928], [6.447, 3.004, 11.302], [0.366, 0.739, 9.979], [4.049, 1.863, 11.088], [3.457, 1.497, 5.237], [0.34, 9.823, 21.876], [3.844, 2.049, 22.084], [5.645, 5.935, 19.902], [10.416, 3.902, 15.882], [7.045, 0.849, 18.172], [7.342, 0.577, 23.465], [4.03, 7.148, 13.297], [7.338, 9.823, 21.878], [1.878, 8.043, 16.331], [7.43, 3.354, 18.285], [2.347, 5.226, 15.519], [5.59, 6.984, 23.896], [7.505, 4.731, 19.752], [3.842, 0.575, 23.463], [8.925, 1.892, 18.084], [7.234, 10.095, 19.766], [2.057, 7.411, 18.488], [2.091, 8.414, 22.36], [9.091, 3.167, 22.38], [9.089, 4.541, 23.85], [2.092, 1.727, 23.9], [7.335, 2.019, 14.857], [5.591, 8.414, 22.36], [0.188, 9.908, 19.681], [3.464, 7.015, 15.125], [5.629, 2.236, 18.669], [3.684, 10.27, 19.793], [4.174, 4.024, 16.21], [3.756, 4.908, 19.804], [7.34, 5.833, 23.475], [3.84, 5.834, 23.474], [5.665, 3.435, 20.293], [9.09, 6.982, 23.896], [5.589, 9.788, 23.827], [0.093, 8.242, 18.292], [2.089, 4.541, 23.849], [5.592, 3.166, 22.381], [4.501, 3.932, 18.135], [6.163, 0.23, 14.911], [2.224, 3.482, 20.199], [0.34, 5.833, 23.473], [5.31, 6.688, 9.51], [3.839, 4.574, 21.895], [0.342, 0.577, 23.464], [9.037, 8.598, 20.276], [3.647, 9.089, 18.178], [5.493, 0.723, 20.107], [0.34, 4.575, 21.894], [5.59, 4.542, 23.849], [7.341, 4.575, 21.894], [2.031, 8.702, 20.148], [0.341, 2.052, 22.085], [9.094, 9.786, 23.828], [2.09, 6.983, 23.894], [5.496, 2.622, 15.855], [3.841, 7.297, 22.079], [0.34, 7.296, 22.077], [9.091, 8.412, 22.361], [2.129, 0.352, 16.579], [1.801, 0.695, 19.679], [2.093, 3.166, 22.38], [9.092, 1.726, 23.902], [7.34, 7.296, 22.078], [7.343, 2.051, 22.086], [4.82, 8.373, 15.913], [0.086, 0.27, 17.731], [0.46, 4.464, 19.725], [5.594, 1.726, 23.903], [2.092, 9.788, 23.829], [0.29, 2.792, 18.4], [7.534, 6.198, 18.213], [3.836, 9.822, 21.876], [2.846, 6.997, 10.913], [6.088, 8.996, 13.72], [4.193, 10.319, 16.212], [0.587, 9.437, 16.15], [4.55, 6.713, 11.482], [5.709, 7.364, 18.356], [3.754, 1.356, 18.346], [4.874, 5.735, 15.677], [9.621, 8.55, 15.514], [0.974, 5.419, 17.812], [0.801, 10.143, 14.5], [8.95, 7.444, 18.777], [1.984, 6.005, 20.009], [6.552, 4.62, 10.073], [9.353, 5.931, 19.771], [9.12, 3.468, 20.268], [2.163, 3.713, 12.205], [1.766, 1.578, 17.954], [5.564, 8.677, 20.114], [8.669, 1.596, 16.177], [7.785, 5.611, 11.339], [3.703, 6.346, 18.204], [10.309, 4.275, 13.363], [9.044, 0.633, 19.79]]}, "structure_after_r2SCAN": {"cell_angstrom": [10.5, 10.5, 29.0], "elements": "Si O O O O Si O Si O O O O O O O O Si O O O O Si Si O Si Si Si Si O O O O O O O O O Si O O O Si Si O O O Si O Si Si Si Si O O Si O O O O O O O Si Si O O Si Si O Si O O O O O O O Hf O O O O O O Hf Hf Hf Hf Hf Hf Hf O O Hf Hf Hf Hf Hf Hf Hf Hf Hf Hf O O O O O Hf O O O Hf O O Hf O O O O O O O O O O O O O Hf O O Hf O O O O O Hf O O O O O O Po Po Ti Ti Po O O O O O Ti O Po O O O Ti O O O O O O", "tags": "000001100110010111111111100010001000000110111110011101001001010011111110221112121112121112222121111112212212211121221112221222122211222211122112111111111111111111111111", "positions_angstrom": [[9.438, 1.567, 7.233], [3.667, 6.087, 7.393], [10.252, 8.343, 5.613], [7.912, 2.169, 7.386], [0.241, 3.894, 8.514], [1.543, 7.549, 11.456], [8.963, 7.219, 12.948], [0.986, 3.529, 7.141], [6.335, 0.138, 7.148], [9.593, 0.335, 10.932], [7.966, 9.526, 12.726], [3.45, 8.221, 8.916], [4.907, 9.695, 5.256], [1.325, 1.899, 10.608], [9.073, 8.654, 8.112], [2.42, 3.104, 16.642], [9.494, 4.491, 14.669], [6.663, 0.484, 11.106], [0.156, 4.889, 10.801], [9.358, 6.028, 15.178], [3.537, 9.798, 14.154], [0.891, 4.799, 12.213], [8.871, 7.435, 14.564], [0.429, 7.854, 10.281], [9.788, 4.741, 9.461], [6.342, 1.71, 7.503], [2.511, 9.424, 8.326], [1.383, 8.343, 5.816], [2.323, 1.137, 12.833], [2.467, 2.821, 7.263], [5.47, 8.047, 7.196], [5.261, 2.635, 6.687], [7.309, 7.797, 14.858], [9.355, 0.16, 6.453], [1.267, 4.969, 6.467], [10.402, 2.577, 6.377], [9.43, 6.233, 8.853], [3.481, 10.419, 5.668], [10.253, 1.352, 8.627], [1.586, 10.186, 9.442], [1.179, 6.386, 12.584], [2.72, 5.62, 6.146], [2.536, 2.21, 11.633], [8.461, 3.842, 9.545], [5.807, 1.899, 9.043], [6.344, 7.529, 11.952], [1.404, 4.397, 16.355], [7.583, 8.795, 5.868], [6.082, 9.27, 6.332], [5.696, 1.74, 10.667], [7.908, 7.147, 11.71], [9.549, 7.74, 9.389], [2.229, 6.995, 5.382], [1.881, 8.987, 12.191], [9.071, 9.065, 6.524], [2.196, 9.582, 5.097], [8.244, 1.545, 12.997], [1.453, 8.596, 7.422], [3.56, 4.339, 5.48], [8.375, 8.025, 10.45], [3.37, 10.364, 7.308], [8.051, 3.831, 14.643], [4.518, 7.212, 8.205], [3.714, 2.834, 6.166], [7.721, 8.648, 18.123], [4.972, 5.028, 11.543], [2.149, 10.112, 13.34], [8.189, 0.401, 11.873], [6.478, 2.98, 11.334], [0.399, 0.746, 9.954], [4.079, 1.866, 11.077], [3.457, 1.497, 5.237], [0.515, 9.787, 21.681], [4.019, 2.013, 21.889], [5.81, 5.915, 19.703], [10.503, 3.861, 15.8], [7.225, 0.806, 17.981], [7.518, 0.541, 23.27], [4.063, 7.197, 13.199], [7.514, 9.786, 21.683], [2.038, 8.003, 16.175], [7.602, 3.322, 18.09], [2.446, 5.157, 15.338], [5.766, 6.948, 23.701], [7.655, 4.696, 19.551], [4.017, 0.539, 23.268], [9.097, 1.85, 17.944], [7.395, 10.051, 19.573], [2.219, 7.362, 18.333], [2.266, 8.378, 22.166], [9.267, 3.131, 22.185], [9.265, 4.505, 23.654], [2.268, 1.691, 23.705], [7.487, 1.931, 14.802], [5.767, 8.378, 22.165], [0.35, 9.856, 19.514], [3.573, 6.924, 15.018], [5.795, 2.207, 18.429], [3.871, 10.233, 19.611], [4.31, 3.931, 16.044], [3.936, 4.888, 19.624], [7.516, 5.797, 23.28], [4.016, 5.798, 23.279], [5.842, 3.401, 20.08], [9.266, 6.946, 23.7], [5.765, 9.752, 23.632], [0.272, 8.21, 18.11], [2.264, 4.505, 23.654], [5.767, 3.129, 22.186], [4.631, 3.913, 17.957], [6.26, 0.202, 14.817], [2.404, 3.449, 20.003], [0.516, 5.797, 23.278], [5.328, 6.647, 9.479], [4.014, 4.537, 21.7], [0.517, 0.541, 23.268], [9.206, 8.544, 20.079], [3.836, 9.054, 18.005], [5.666, 0.698, 19.893], [0.515, 4.539, 21.699], [5.766, 4.506, 23.654], [7.517, 4.539, 21.699], [2.203, 8.66, 19.968], [0.517, 2.016, 21.89], [9.269, 9.75, 23.633], [2.265, 6.947, 23.699], [5.653, 2.501, 15.908], [4.016, 7.261, 21.884], [0.515, 7.26, 21.882], [9.267, 8.376, 22.166], [2.273, 0.301, 16.411], [1.971, 0.639, 19.504], [2.268, 3.13, 22.185], [9.267, 1.69, 23.707], [7.516, 7.26, 21.882], [7.518, 2.015, 21.891], [4.903, 8.335, 15.744], [0.239, 0.228, 17.59], [0.631, 4.422, 19.55], [5.769, 1.69, 23.708], [2.267, 9.752, 23.634], [0.473, 2.737, 18.244], [7.694, 6.159, 18.028], [4.012, 9.786, 21.68], [2.845, 6.852, 10.828], [6.181, 8.965, 13.645], [4.307, 10.275, 16.069], [0.72, 9.383, 16.043], [4.576, 6.681, 11.403], [5.864, 7.329, 18.144], [3.912, 1.307, 18.148], [5.006, 5.642, 15.51], [9.73, 8.495, 15.455], [1.158, 5.36, 17.654], [0.914, 10.032, 14.372], [9.105, 7.392, 18.566], [2.161, 5.976, 19.844], [6.613, 4.578, 10.111], [9.535, 5.902, 19.575], [9.287, 3.432, 20.062], [2.193, 3.747, 12.142], [1.922, 1.522, 17.8], [5.728, 8.638, 19.914], [8.887, 1.508, 16.033], [7.843, 5.563, 11.355], [3.875, 6.335, 17.999], [10.341, 4.282, 13.311], [9.209, 0.587, 19.631]]}, "run_times": ["melt and quench of 2 cells with the learned potential PET-MAD, 64 runs (168 atoms): 2,137 to 4,847 s each on 4 vCPUs (AMD EPYC, Intel Xeon).", "r²SCAN relaxation, 127 runs (168 atoms): 443 to 2,405 s each on 16 vCPUs (AMD EPYC, Intel Xeon).", "HSE06 single point, 4 runs (168 atoms): 873 to 1,854 s each on 16 vCPUs (AMD EPYC, Intel Xeon)."]}